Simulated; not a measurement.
{"formula": "NiZnSb", "space_group": "F-43m", "property": "surface energy and work function", "of": {"face": "(1 0 0)", "termination": "half a plane of Ni, with ZnSb at 1.47 Å beneath it as cut"}, "method": {"name": "r²SCAN on a slab", "program": "dft", "known_error": "In our r²SCAN tests, work functions were 0.2 eV too low on average and up to 0.7 (37 faces of 16 crystals), and five elements' mean surface energies within 21% of measurement; compounds' are untested."}, "notes": ["The slab has no spin, so any moment that Ni would take up at the face is left out.", "The surface stress is rough: in our test on one face of a metal, it went from 0.8 to 1.9 N/m with the mesh and the thickness.", "The cut leaves half of one plane on each side, and a face that ends in a whole plane can have very different values.", "The cut breaks 11.6 Ni–Sb (2.55 Å), 11.6 Ni–Zn (2.55 Å) and 11.6 Zn–Sb (2.94 Å) bonds per nm², for the two new faces together.", "The slab is bare and stoichiometric. A learned potential (PET-OMat) chose its cut and starting positions, from which r²SCAN relaxed it. A reconstruction may have been missed, and no other thickness was tried.", "The values leave out spin–orbit coupling."], "structure": {"cell": {"a": 5.882}, "sites": [["Ni", "4a", 0, 0, 0], ["Zn", "4c", 0.25, 0.25, 0.25], ["Sb", "4d", 0.75, 0.75, 0.75]], "relaxed_in": "r²SCAN", "starting_structure": "a calculated one from the Materials Project", "slab": {"atoms": 30, "thickness_A": 14.7, "surface_cell": {"a": 5.88, "b": 5.88, "gamma": 90.0}}}, "values": {"surface_energy_J_per_m2": 1.25, "work_function_eV": 4.33, "tensile_surface_stress_averaged_over_directions_N_per_m": 0.5, "outer_atoms_move_out_from_slab_middle_A": {"Ni": -0.37}}, "ground_state": {"method": "r²SCAN", "program": "dft", "energy_above_hull_meV_per_atom": 0, "magnetic_order": "none"}, "notes_on_the_results": {"notes": ["Another cut of this face gives 1.31 J/m², as the mean of its two sides."]}, "run_times": {"this_property": ["The learned potential PET-OMat, first guess at the structure, which DFT may not use (3 atoms): 13 s on 4 vCPUs (AMD EPYC).", "The learned potential PET-OMat, screening and relaxations of candidate slabs, 3 runs (at most 112 atoms): from 34 s (1 face) to 71 s (7 faces) on 16 vCPUs, summing to 2.6 min.", "r²SCAN relaxation in a fixed cell, 2 runs (cell with vacuum, 4 steps): 52 s (15 atoms, 81 k-points) and 1.9 min (30 atoms, 49 k-points) on 4 vCPUs (Intel Xeon 6975P-C).", "r²SCAN relaxation in a fixed cell, 3 runs (cell with vacuum, 4 steps): from 20 s (15 atoms, 81 k-points) to 1.9 min (48 atoms, 36 k-points) on 16 vCPUs (AMD EPYC), summing to 3.0 min.", "r²SCAN single point, 6 runs: from 28 s (3 atoms, 3,380 k-points) to 2.0 min (30 atoms, 100 k-points, cell with vacuum) on 4 vCPUs, summing to 6.6 min.", "r²SCAN single point, 4 runs: from 17 s (15 atoms, 169 k-points, cell with vacuum) to 3.5 min (48 atoms, 65 k-points, cell with vacuum) on 16 vCPUs (AMD EPYC), summing to 5.2 min.", "Together these used 3.5 vCPU-hours.", "These runs were for 5 cuts of its faces together."]}}